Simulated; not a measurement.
{"formula": "SrGe", "space_group": "Cmcm", "property": "orbital make-up of the electronic states", "method": {"name": "r²SCAN, with Löwdin's projections of the states", "program": "our DFT code", "known_error": "In our tests on 61 crystals, our DFT code and VASP agreed within 0.05 eV on a centre and 1 point on a share nine times in ten, but another choice of orbitals often changes a share by 10 to 60% of itself, and typically moves a centre by 0.1 eV, or by 0.3 for an early metal's d and 0.7 for a metal's p."}, "notes": ["Our DFT code projects the states on free atoms' orbitals, made orthogonal by Löwdin's method, and our own script averages over energy, so counts and shares are approximate.", "A shell's centre is the mean energy of the middle 80% of its filled states, over all its element's atoms, and its marks are the means around their 10% and 90% points. Its count includes its share of the bonds, so a formally empty shell has one too.", "Energies are from the Fermi level, and states are counted down to −17 eV. A shell may have gaps between its marks, so its centre is a mean and needn't be a level. Weight in a distant band can pull a mark far out, and the centre too.", "Densities of states are of both spins, and are converged to about 5%, except beside narrow peaks and in dips. Those at the Fermi level are averaged over about 0.1 eV, so beside a steep edge they take in its tail.", "The rest of the states lies in shells that aren't named, such as most elements' outer s, or in no orbital, as between the atoms. Most metals' empty p shells aren't projected on, so their neighbours' counts and shares take in part of that weight.", "The empty d shell of Sr is projected on for the shares, and not for the counts.", "The d shell of Sr is wide enough to take in part of the neighbours' states, so its weight at the Fermi level can be too high."], "caution": "The crystal's structure or ground state is in some doubt; see the notes after the results.", "structure": {"cell": {"a": 4.829, "b": 11.385, "c": 4.191}, "sites": [["Sr", "4c", 0, 0.1364, 0.25], ["Ge", "4c", 0, 0.4297, 0.25]], "relaxed_in": "r²SCAN", "starting_structure": "a measured one from the Crystallography Open Database"}, "values": {"filled_shells": {"Ge 4s": {"electrons_per_atom": 1.6, "centre_eV": -8.47, "lower_mark_eV": -10.4, "upper_mark_eV": -5.3}, "Ge 4p": {"electrons_per_atom": 3.5, "centre_eV": -2.36, "lower_mark_eV": -5.4, "upper_mark_eV": -1.0}}, "states_at_the_fermi_level_per_eV_per_atom": 0.26, "mean_states_per_eV_per_atom_in_ranges_from_the_fermi_level": {"−1.5 to 0 eV": 0.33, "−0.3 to 0 eV": 0.24, "0 to 0.3 eV": 0.4, "0 to 1.5 eV": 0.58}, "shares_at_the_fermi_level_percent": {"Sr 4d": 54, "Ge 4p": 31, "Ge 4s": 6, "the rest": 10}, "states_at_the_fermi_level_per_eV_per_atom_of_its_element": {"Sr 4d": 0.29, "Ge 4s": 0.029, "Ge 4p": 0.16}}, "ground_state": {"method": "r²SCAN", "program": "our DFT code", "energy_above_hull_meV_per_atom": 0, "magnetic_order": "none"}, "notes_on_the_results": {"notes": ["Within 1.5 eV of the Fermi level the density of states, per eV and atom and averaged over about 0.1 eV, is highest (0.77) at +0.50 eV. Within 1.5 eV of the Fermi level it is lowest (0.17) at −0.45 eV.", "The remaining notes are on the crystal's structure and ground state.", "Learned potentials relaxed some other structures of this formula and put them higher, and DFT didn't calculate them, so one may still be lower."]}, "run_times": {"this_property": ["Our DFT code, r²SCAN single point with density of states, 2 runs (4 atoms, 576 k-points, 3,600-point k-mesh for the density of states): 7 s each on 16 vCPUs (AMD EPYC).", "Of these, the runs added for the analysis of the shells used 1.9 vCPU-minutes.", "Of these, the runs added for the analysis of the Fermi level used 1.9 vCPU-minutes."]}}